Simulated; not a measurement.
{"formula": "Nb3TeI7", "space_group": "P6_3mc", "property": "orbital make-up of the electronic states", "method": {"name": "r²SCAN+rVV10, with Löwdin's projections of the states", "program": "our DFT code", "known_error": "In our tests on 61 crystals, our DFT code and VASP agreed within 0.05 eV on a centre and 1 point on a share nine times in ten, but another choice of orbitals often changes a share by 10 to 60% of itself, and typically moves a centre by 0.1 eV, or by 0.3 for an early metal's d and 0.7 for a metal's p."}, "notes": ["Our DFT code projects the states on free atoms' orbitals, made orthogonal by Löwdin's method, and our own script averages over energy, so counts and shares are approximate.", "A shell's centre is the mean energy of the middle 80% of its filled states, over all its element's atoms, and its marks are the means around their 10% and 90% points. Its count includes its share of the bonds, so a formally empty shell has one too.", "Energies are from the valence-band top, and states are counted down to −17 eV. A shell may have gaps between its marks, so its centre is a mean and needn't be a level. Weight in a distant band can pull a mark far out, and the centre too.", "The shares of the highest filled and the lowest empty state are means over any states that are degenerate with them. Those within 0.3 eV can differ, since a flatter band nearby can outweigh that state.", "The rest of the states lies in shells that aren't named, such as most elements' outer s, or in no orbital, as between the atoms. Most metals' empty p shells aren't projected on, so their neighbours' counts and shares take in part of that weight.", "These states are calculated without spin–orbit coupling, which would split I 5p and Te 5p."], "caution": "The crystal's structure or ground state is in some doubt; see the notes after the results.", "structure": {"cell": {"a": 7.664, "c": 13.939}, "sites": [["Nb", "6c", 0.132, 0.868, 0], ["Te", "2a", 0, 0, 0.1482], ["I", "2b", "1/3", "2/3", 0.8937], ["I", "6c", 0.1691, 0.8309, 0.3685], ["I", "6c", 0.4985, 0.5015, 0.6114]], "relaxed_in": "r²SCAN+rVV10", "starting_structure": "a calculated one from the Materials Project"}, "values": {"filled_shells": {"Nb 4d": {"electrons_per_atom": 4.2, "centre_eV": -2.01, "lower_mark_eV": null, "upper_mark_eV": -0.1}, "Te 5s": {"electrons_per_atom": 1.8, "centre_eV": -10.78, "lower_mark_eV": -10.8, "upper_mark_eV": -7.1}, "Te 5p": {"electrons_per_atom": 4.1, "centre_eV": -2.37, "lower_mark_eV": -4.4, "upper_mark_eV": -0.8}, "I 5p": {"electrons_per_atom": 5.1, "centre_eV": -2.91, "lower_mark_eV": -4.7, "upper_mark_eV": -1.1}}, "shares_within_0.3_eV_of_the_valence_band_top_percent": {"Nb 4d": 79, "I 5p": 14, "Te 5p": 5, "the rest": 3}, "shares_within_0.3_eV_of_the_conduction_band_bottom_percent": {"Nb 4d": 70, "I 5p": 26, "Te 5p": 1, "Te 5s": 1, "the rest": 3}, "shares_of_the_highest_filled_state_percent": {"Nb 4d": 68, "I 5p": 24, "Te 5p": 6, "the rest": 2}, "shares_of_the_lowest_empty_state_percent": {"Nb 4d": 74, "I 5p": 21, "the rest": 4}}, "ground_state": {"method": "r²SCAN+rVV10", "program": "our DFT code", "energy_above_hull_meV_per_atom": 0, "magnetic_order": "none"}, "notes_on_the_results": {"notes": ["Part of Nb 4d lies far down, among the s bands, which pull its lower mark down to −6.2 eV, so that isn't given as a value.", "The remaining notes are on the crystal's structure and ground state.", "The ground state's band edges weren't searched for again with spin–orbit coupling, so its gap with that may be too wide.", "At its size, the gap in r²SCAN+rVV10 is typically 20 to 40% too narrow, by our tests, and can be under half the real one."]}, "run_times": {"this_property": ["Our DFT code, r²SCAN+rVV10 single point with density of states (22 atoms, 75 k-points, 324-point k-mesh for the density of states): 87 s on 16 vCPUs (Intel Xeon)."]}}